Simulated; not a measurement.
{"formula": "ScAuSi", "space_group": "P-6m2", "property": "electron–phonon coupling and superconductivity", "method": {"name": "An attempt at harmonic phonons and their coupling to the electrons by linear response in r²SCAN, without spin–orbit coupling, and then at the isotropic Eliashberg equations, with an assumed μ* of 0.13, the conventional value (arXiv:cond-mat/9604124), which we take at the phonons' root mean square energy", "program": "dft"}, "notes": ["The DFT code relaxed the crystal again in r²SCAN, where its volume is the same. Linear response gave its harmonic phonons and their coupling to the electrons, on a mesh that stands for a supercell 13 Å wide. The electrons' smearing of 0.4 eV, with which the phonons were calculated, can hide a weak charge-density wave. For the sums over the Fermi surface, the phonons and their coupling were interpolated onto a much denser mesh.", "Spin–orbit coupling is left out, which may matter with Au."], "caution": "Some of these results are doubtful; see the notes after them.", "structure": {"cell": {"a": 4.222, "c": 6.87}, "sites": [["Sc", "1a", 0, 0, 0], ["Sc", "1b", 0, 0, 0.5], ["Au", "2h", "1/3", "2/3", 0.2146], ["Si", "2i", "2/3", "1/3", 0.296]], "relaxed_in": "r²SCAN", "starting_structure": "a measured one from the Crystallography Open Database"}, "values": {"electron_phonon_coupling_lambda": null, "superconducting_temperature_K": null}, "ground_state": {"method": "r²SCAN", "program": "dft", "energy_above_hull_meV_per_atom": 0, "magnetic_order": "none"}, "notes_on_the_results": {"notes": ["No value is given. It is a semimetal or a poor metal, with a plasma energy of 1.4 eV in r²SCAN, whose few carriers depend too much on the functional and the mesh.", "The run's numbers follow all the same. They may be far off.", "Coupling: λ = 0.91, with 0.09 states per eV per atom at r²SCAN's Fermi level. The density of states is averaged over much less than 0.1 eV, and a mean over that range differs from it. The phonons that couple have a logarithmic mean of 6.8 meV and a root mean square of 9.5 meV, so λ⟨ω²⟩ = 82 meV². That product goes inversely as the mass of the atoms that move, so it weighs light atoms most, and compares the strength of scattering only between crystals of like masses. The highest phonon is 46.8 meV.", "Phonons under 6.0 meV give half of λ. By wavevector, the 3% of the zone that couples most strongly gives half. The three lowest of the 18 branches give 89%. By the atoms that move, Sc gives 0.22, Au gives 0.45 and Si gives 0.23.", "Transition: the isotropic Eliashberg equations give 3.9 K with an assumed repulsion of μ* = 0.13 at the phonons' root mean square energy, 4.7 K with 0.10 and 3.1 K with 0.16. McMillan's formula gives 4.0 K, and Allen and Dynes's 4.2 K.", "The anisotropic equations, which let the gap vary over the Fermi surface as it can in a clean crystal, and follow the density of states away from the Fermi level, give 6.5 K. At a quarter of that temperature, the middle 90% of the states at the Fermi level have gaps of 0.05 to 1.21 meV, a spread of 133% of their mean. They fall into two groups, with about 25% of the states near 0.08 and the rest near 1.13 meV.", "The coupling makes the electrons 1 + λ = 1.91 times as heavy, and with that their heat capacity over the temperature is γ = 1.16 mJ/(mol K²) per formula unit. The bands alone give a plasma energy of E = 1.4 eV and a Fermi speed of v = 0.41 × 10⁶ m/s, in the mean over directions. Without defects, the London penetration depth is then ħc√(1 + λ)/E = 189 nm. Mitrović's fit gives a superconducting gap of Δ = 0.626 meV for the isotropic transition, and so a coherence length of ħv/(πΔ(1 + λ)) = 70.9 nm.", "With an eighth of the points on the mesh for the Fermi surface, λ comes out 5% higher, and the transition 0.4 K higher. The full mesh's density of states is within 3% of the converged one. The phonons' own mesh wasn't refined. At q = (0.5, 0, 0) and q = (0.5, 0, 0.5) in the reciprocal axes of the cell that is given, where a distortion would double the primitive cell, the phonons are merely interpolated, so an instability there could be missed.", "The remaining notes are on the crystal's structure and ground state.", "Spin–orbit coupling takes the ground state's density of states at the Fermi level from 0.12 to 0.15 per eV per atom."], "on_the_method": {"known_error": "In our tests on 39 superconductors it gave 0.3 to 5.5 times the measured transition temperature, and typically 1.3 times, on 20 its λ was typically 1.5 times the value inferred from experiment, and a few metals that hardly superconduct, or don't, got transitions of up to 12 K. Those runs had passed the checks that this one failed."}}, "run_times": {"this_property": ["r²SCAN single point, 2 runs (6 atoms): 8 s (144 k-points) and 11 s (1,008 k-points) on 4 vCPUs (AMD EPYC).", "r²SCAN relaxation (6 atoms, 486 k-points, 2 steps): 8 s on 4 vCPUs (AMD EPYC).", "r²SCAN DFPT electron–phonon coupling with its ground state, Boltzmann resistivity and Eliashberg equations (6 atoms, 486 k-points, 18-point q-mesh, 9,216-point fine k- and q-mesh): 21 min on 60 vCPUs (Intel Xeon).", "Together these used 21 vCPU-hours."]}}